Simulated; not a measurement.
{"formula": "VFeP", "space_group": "Pnma", "property": "phonon-limited electrical resistivity", "method": {"name": "An attempt at harmonic phonons and their coupling to each spin's electrons by linear response in PBEsol, without spin–orbit coupling", "program": "dft", "known_error": "It leaves out magnons and disorder of the spins, and in our tests it gave 0.24 to 0.79 times the measured resistivities of seven magnets that are ordered at 300 K, and Fe's current a polarisation of 21%, against 77% measured in a film (arXiv:2412.20531)."}, "notes": ["It's in PBEsol since we don't run r²SCAN's linear response on magnets."], "caution": "The crystal's structure or ground state is in some doubt; see the notes after the results.", "structure": {"cell": {"a": 5.856, "b": 3.486, "c": 6.623}, "sites": [["V", "4c", 0.0234, 0.25, 0.1761], ["Fe", "4c", 0.1428, 0.25, 0.5628], ["P", "4c", 0.2707, 0.25, 0.8782]], "relaxed_in": "r²SCAN", "starting_structure": "a calculated one from the Materials Project"}, "values": {"resistivity_300K_microohm_cm": null}, "ground_state": {"method": "r²SCAN", "program": "dft", "energy_above_hull_meV_per_atom": 0, "magnetic_order": "antiferromagnetic"}, "notes_on_the_results": {"notes": ["No value is given. PBEsol loses its moments, so the response would be of another state than the ground state's. Either state may be the real one.", "The remaining notes are on the crystal's structure and ground state.", "Learned potentials relaxed some other structures of this formula and put them higher, and DFT didn't calculate them, so one may still be lower.", "DFT often gives a metal weak moments that the real one lacks, so this one's may not be real."]}, "run_times": {"this_property": ["PBEsol single point, 2 runs (12 atoms): 12 s (72 k-points, spin-polarised) and 14 s (660 k-points) on 4 vCPUs (AMD EPYC).", "PBEsol single point (12 atoms, 660 k-points, spin-polarised): 11 s on 16 vCPUs (AMD EPYC).", "PBEsol relaxation (12 atoms, 280 k-points, 6 steps): 7 s on 16 vCPUs (AMD EPYC).", "Together these used 6.5 vCPU-minutes."]}}